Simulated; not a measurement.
{"formula": "NiCu6Zn5", "space_group": "Immm", "property": "Bader charges", "method": {"name": "r²SCAN, with Bader's analysis of the density", "program": "our DFT code", "known_error": "In our tests on over 100 crystals, our DFT code's and VASP's mean charges of an element differed by 0.01 e in the median, and by about 0.3 e at most, in perchlorates, where our DFT code's match a calculation with all the electrons."}, "notes": ["Sites are numbered by element in the order of the structure's list, and are given only where an element's atoms differ by 0.05 e or more.", "A Bader charge is not an oxidation state: in a salt it's usually smaller, and in an alloy it also counts how the atoms share the space.", "Our own script averages the atoms' charges, and gives any maximum of the density on a bond between two like atoms of a non-metal or metalloid to those atoms.", "Electrons between the atoms, as in an electride, count as an atom's unless the density has a maximum there."], "values": {"mean_charges_e": {"Ni": -0.18, "Cu": -0.12, "Zn": 0.18}, "charges_of_unlike_sites_e": {"Zn1": 0.15, "Zn2": 0.16, "Zn3": 0.21}, "mean_basin_volumes_Å3": {"Ni": 12.1, "Cu": 12.3, "Zn": 12.0}}, "structure": {"cell": {"a": 3.661, "b": 7.172, "c": 11.111}, "sites": [["Ni", "2a", 0, 0, 0], ["Cu", "4h", 0, 0.2484, 0.5], ["Cu", "8l", 0, 0.25, 0.1644], ["Zn", "2d", 0.5, 0, 0.5], ["Zn", "4i", 0, 0, 0.3286], ["Zn", "4j", 0.5, 0, 0.1579]], "relaxed_in": "r²SCAN", "starting_structure": "a calculated one from the Alexandria database"}, "ground_state": {"method": "r²SCAN", "program": "our DFT code", "energy_above_hull_meV_per_atom": 29, "magnetic_order": "none"}, "run_times": {"this_property": ["Our DFT code, r²SCAN single point with Bader charges (12 atoms, 675 k-points): 11 s on 16 vCPUs (AMD EPYC)."]}}